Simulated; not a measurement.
{"formula": "LaPS", "space_group": "Pnma", "property": "Bader charges", "method": {"name": "r²SCAN, with Bader's analysis of the density", "program": "our DFT code", "known_error": "In our tests on over 100 crystals, our DFT code's and VASP's mean charges of an element differed by 0.01 e in the median, and by about 0.3 e at most, in perchlorates, where our DFT code's match a calculation with all the electrons."}, "notes": ["Sites are numbered by element in the order of the structure's list, and are given only where an element's atoms differ by 0.05 e or more.", "A Bader charge is not an oxidation state: in a salt it's usually smaller, and in an alloy it also counts how the atoms share the space.", "Our own script averages the atoms' charges, and gives any maximum of the density on a bond between two like atoms of a non-metal or metalloid to those atoms."], "caution": "The crystal's structure or ground state is in some doubt; see the notes after the results.", "structure": {"cell": {"a": 5.737, "b": 5.636, "c": 17.341}, "sites": [["La", "4c", 0.0162, 0.25, 0.1374], ["La", "4c", 0.4831, 0.25, 0.8503], ["P", "8d", 0.1878, 0.0498, 0.503], ["S", "4c", 0.0143, 0.25, 0.311], ["S", "4c", 0.4877, 0.25, 0.6801]], "relaxed_in": "r²SCAN", "starting_structure": "a calculated one from the Materials Project"}, "values": {"mean_charges_e": {"La": 1.83, "P": -0.55, "S": -1.28}, "charges_of_unlike_sites_e": {"La1": 1.86, "La2": 1.81}, "mean_basin_volumes_Å3": {"La": 20.4, "P": 23.1, "S": 26.6}}, "ground_state": {"method": "r²SCAN", "program": "our DFT code", "energy_above_hull_meV_per_atom": 0, "magnetic_order": "none"}, "notes_on_the_results": {"notes": ["The remaining notes are on the crystal's structure and ground state.", "Learned potentials relaxed some other structures of this formula and put them higher, and DFT didn't calculate them, so one may still be lower.", "In r²SCAN, a gap as narrow as this crystal's is often half the real one, or less."]}, "run_times": {"this_property": ["Our DFT code, r²SCAN single point with Bader charges (24 atoms, 80 k-points): 17 s on 16 vCPUs (Intel Xeon)."]}}